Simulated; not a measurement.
{"material": "amorphous Sc₀.₇Ca₀.₃O₁.₃₅ on 4H-SiC", "family": "amorphous insulators on GaN and silicon carbide", "design": {"channel": "4H-SiC", "host": "Sc", "guest": "Ca", "share": 0.3, "nitrogen": 0}, "what": "one cell of amorphous Sc₀.₇Ca₀.₃O₁.₃₅", "formula": "Ca14Sc32O62", "method": "Quenched from the melt with the learned potential PET-MAD, which also gave the vibrations, and relaxed with its cell in r²SCAN (our DFT code). The gap with vibrations is from one snapshot, so its difference from the gap at rest is noisy. A gap is at Γ. It passes over one filled level for every 20 anions, and up to as many empty ones that are spread over fewer than ten atoms. Our DFT code is version 0.2.0, and VASP is version 6.6.1, in our patched build r10. PET-MAD gives forces in two ways, as the gradient of its energy and by a quicker direct prediction, which needn't agree with it. This cell was quenched with the gradient, and the glasses in the method's own check against measurements with the direct forces. The optical permittivity is from r²SCAN in VASP.", "check_against_measurements": {"summary": "Barriers for holes were compared with 18 photoemission values from three groups, mostly of simple oxides on GaN. A change of insulator within one group's values was 0.63 eV off, against 1.03 eV for predicting no change, but among the metal oxides alone it was hardly better than predicting no change. Barriers for electrons failed the same check (1.6 eV off, no better than no change), and oxynitrides, the interface's own dipole and the other properties are unchecked.", "properties": {"barrier for holes": {"bar": "missed, with an error in a change of 0.63 eV, where 0.5 was allowed and predicting no change gives 1.03", "least_change_taken_as_resolved": "0.65 eV"}}, "failed": {"barrier for electrons": "an error in a change of 1.63 eV, against a bar of 0.50 and 1.60 for predicting no change"}}, "known_limit": "Against 12 measured cases on GaN and SiC, ten of this method's conduction edges were within about 0.8 eV, as often high as low. MgO's was about 3 eV too low, and that of an oxide of Al and Ti 1.5 eV too high. So a change in the barrier for electrons between insulators was no better than predicting none.", "caveats": ["By our own rule, a cell is partly crystallised if its cations' strongest Bragg peak is over half a perfect crystal's. Glassy ones have 0.15 to 0.4 of it, and some lie between.", "The hybrid's gaps of these glasses can miss those of real films by about 2 eV either way. Silica's is 9.9 eV against a measured 8.9 (Afanas'ev and Stesmans, 2000), and MgO's barriers on GaN are 2.3 eV for holes and 0.1 for electrons, against a measured 1.2 and 2.8 (Supardan and colleagues, 2019)."], "quench_ps": 13.8, "partly_crystallised": false, "density_g_cm3": 3.382, "optical_permittivity_zz": 3.812, "gap_ev": {"r2scan": 4.236, "hse06": 5.34, "dielectric_dependent_pbe0": 6.202, "dielectric_dependent_pbe0_with_vibrations": 5.979}, "cations": {"Ca": {"anions_around": 6.143, "median_bond_angstrom": 2.38}, "Sc": {"anions_around": 5.375, "median_bond_angstrom": 2.088}}, "largest_force_left_ev_angstrom": 0.021, "structure_from_learned_potential": {"lattice_angstrom": [[11.364, 0.0, 0.0], [0.0, 11.364, 0.0], [0.0, 0.0, 11.364]], "sites_fractional": [["Ca", 0.763, 0.1961, 0.6414], ["O", 0.4447, 0.4598, 0.8512], ["O", 0.9438, 0.3736, 0.2627], ["Ca", 0.1253, 0.2524, 0.1042], ["Sc", 0.2381, 0.7359, 0.319], ["O", 0.9562, 0.2076, 0.6787], ["O", 0.1504, 0.8703, 0.1104], ["Sc", 0.4749, 0.0924, 0.0237], ["O", 0.6251, 0.1569, 0.44], ["O", 0.7755, 0.5778, 0.8017], ["O", 0.3222, 0.1034, 0.3479], ["O", 0.8673, 0.2917, 0.4724], ["O", 0.6365, 0.0224, 0.6767], ["O", 0.9802, 0.5194, 0.4897], ["Sc", 0.8838, 0.4545, 0.1149], ["Ca", 0.3373, 0.3822, 0.6932], ["Sc", 0.9744, 0.9358, 0.3045], ["O", 0.7312, 0.1955, 0.1603], ["Ca", 0.5456, 0.8151, 0.0735], ["Sc", 0.526, 0.8862, 0.63], ["O", 0.313, 0.1909, 0.069], ["Ca", 0.6412, 0.4005, 0.8412], ["Sc", 0.8025, 0.2425, 0.0044], ["Sc", 0.5063, 0.0615, 0.3467], ["Sc", 0.5227, 0.7984, 0.3548], ["O", 0.6671, 0.3837, 0.3612], ["O", 0.2064, 0.416, 0.53], ["Sc", 0.2669, 0.2562, 0.4459], ["O", 0.4984, 0.1485, 0.1953], ["O", 0.3665, 0.84, 0.2336], ["O", 0.9149, 0.9571, 0.7336], ["O", 0.8524, 0.8001, 0.3622], ["Sc", 0.7529, 0.0194, 0.1492], ["Ca", 0.0112, 0.1981, 0.3377], ["O", 0.7457, 0.2167, 0.8451], ["Sc", 0.2803, 0.801, 0.0094], ["O", 0.3964, 0.9937, 0.7025], ["O", 0.733, 0.4122, 0.0365], ["O", 0.6275, 0.9965, 0.0182], ["Sc", 0.0178, 0.3316, 0.5739], ["Ca", 0.1106, 0.4963, 0.9023], ["O", 0.5986, 0.6942, 0.2341], ["Ca", 0.106, 0.4867, 0.3225], ["Sc", 0.7469, 0.2246, 0.3311], ["Sc", 0.5437, 0.3287, 0.4964], ["Sc", 0.7717, 0.7341, 0.2208], ["O", 0.0711, 0.6841, 0.271], ["Sc", 0.2385, 0.9872, 0.2305], ["O", 0.1154, 0.1826, 0.5097], ["O", 0.0117, 0.4527, 0.7108], ["Sc", 0.5804, 0.6295, 0.5659], ["Sc", 0.4999, 0.1458, 0.7066], ["Ca", 0.0045, 0.7417, 0.4661], ["O", 0.1921, 0.3005, 0.2865], ["Sc", 0.8356, 0.6837, 0.9288], ["O", 0.8688, 0.0709, 0.0098], ["O", 0.4567, 0.934, 0.4687], ["O", 0.7433, 0.5488, 0.5442], ["O", 0.9008, 0.8745, 0.1526], ["O", 0.628, 0.9378, 0.2779], ["O", 0.2937, 0.5671, 0.2716], ["O", 0.8065, 0.5623, 0.2436], ["O", 0.2051, 0.6548, 0.4786], ["O", 0.2218, 0.8199, 0.8472], ["O", 0.0039, 0.6979, 0.6683], ["O", 0.96, 0.9603, 0.4831], ["O", 0.4723, 0.4803, 0.5698], ["O", 0.152, 0.9651, 0.6784], ["O", 0.4632, 0.1943, 0.8744], ["O", 0.8477, 0.0684, 0.3112], ["Sc", 0.2665, 0.9876, 0.827], ["O", 0.1614, 0.8986, 0.3618], ["Sc", 0.0146, 0.9748, 0.033], ["Sc", 0.4004, 0.6267, 0.8183], ["Sc", 0.0451, 0.843, 0.7733], ["O", 0.4084, 0.358, 0.3772], ["O", 0.1874, 0.6486, 0.0384], ["Sc", 0.3484, 0.3245, 0.949], ["Sc", 0.3261, 0.5452, 0.1006], ["O", 0.2222, 0.4187, 0.0459], ["O", 0.3913, 0.217, 0.5766], ["O", 0.4523, 0.6647, 0.439], ["O", 0.3758, 0.9522, 0.9826], ["O", 0.1192, 0.0516, 0.9142], ["O", 0.0744, 0.0678, 0.1966], ["O", 0.2171, 0.3106, 0.8341], ["Ca", 0.7561, 0.9418, 0.4595], ["Sc", 0.377, 0.2774, 0.2131], ["O", 0.9651, 0.3242, 0.0036], ["O", 0.5058, 0.7176, 0.7072], ["Sc", 0.8269, 0.4679, 0.4007], ["O", 0.4144, 0.6784, 0.9913], ["Ca", 0.0427, 0.2212, 0.8478], ["O", 0.951, 0.5877, 0.0225], ["Sc", 0.0434, 0.7228, 0.1022], ["Ca", 0.7565, 0.0096, 0.8523], ["Sc", 0.3518, 0.5252, 0.4419], ["Ca", 0.6144, 0.4882, 0.1902], ["O", 0.4451, 0.4075, 0.1121], ["O", 0.2476, 0.5678, 0.7494], ["O", 0.9718, 0.8096, 0.9328], ["O", 0.7261, 0.7435, 0.0391], ["Ca", 0.2778, 0.9962, 0.525], ["Sc", 0.8755, 0.565, 0.6623], ["O", 0.5991, 0.2938, 0.6623], ["Sc", 0.0137, 0.0502, 0.6162], ["Sc", 0.1353, 0.5683, 0.6183], ["O", 0.6329, 0.7937, 0.5143]]}, "structure_after_r2scan": {"lattice_angstrom": [[11.338, -0.113, -0.015], [-0.113, 11.341, -0.348], [-0.015, -0.348, 11.435]], "sites_fractional": [["Ca", 0.7681, 0.1801, 0.6621], ["O", 0.4526, 0.4439, 0.8483], ["O", 0.9522, 0.3827, 0.2529], ["Ca", 0.1311, 0.2378, 0.0866], ["Sc", 0.2488, 0.7298, 0.3343], ["O", 0.9568, 0.2353, 0.6686], ["O", 0.1568, 0.8639, 0.0963], ["Sc", 0.4698, 0.0855, 0.0216], ["O", 0.6187, 0.1533, 0.442], ["O", 0.7788, 0.5796, 0.8021], ["O", 0.3166, 0.0915, 0.3558], ["O", 0.8733, 0.3004, 0.4571], ["O", 0.634, 0.0191, 0.6826], ["O", 0.9857, 0.5242, 0.4888], ["Sc", 0.8905, 0.4614, 0.1119], ["Ca", 0.3243, 0.378, 0.6926], ["Sc", 0.9686, 0.9375, 0.3079], ["O", 0.7228, 0.1994, 0.1707], ["Ca", 0.5366, 0.8116, 0.0799], ["Sc", 0.5237, 0.883, 0.6332], ["O", 0.3184, 0.1897, 0.0602], ["Ca", 0.6537, 0.3971, 0.8464], ["Sc", 0.8038, 0.2393, 0.0167], ["Sc", 0.4983, 0.0523, 0.3463], ["Sc", 0.5252, 0.7917, 0.3578], ["O", 0.6659, 0.3846, 0.3726], ["O", 0.2086, 0.4219, 0.5277], ["Sc", 0.2676, 0.2509, 0.4387], ["O", 0.4879, 0.1371, 0.1979], ["O", 0.37, 0.8384, 0.2506], ["O", 0.9119, 0.011, 0.7296], ["O", 0.848, 0.8031, 0.3549], ["Sc", 0.7366, 0.0255, 0.1537], ["Ca", 0.0077, 0.2078, 0.3201], ["O", 0.7529, 0.2074, 0.8565], ["Sc", 0.2678, 0.79, 0.9769], ["O", 0.3915, 0.9907, 0.7046], ["O", 0.7366, 0.4084, 0.0404], ["O", 0.6212, 0.9913, 0.0188], ["Sc", 0.0208, 0.3499, 0.5654], ["Ca", 0.1116, 0.4852, 0.9034], ["O", 0.5941, 0.6845, 0.2304], ["Ca", 0.1163, 0.4797, 0.323], ["Sc", 0.7422, 0.2247, 0.3441], ["Sc", 0.5441, 0.3246, 0.5072], ["Sc", 0.768, 0.7286, 0.2143], ["O", 0.083, 0.6676, 0.2773], ["Sc", 0.2342, 0.9725, 0.2343], ["O", 0.1077, 0.194, 0.494], ["O", 0.0212, 0.4771, 0.7084], ["Sc", 0.5888, 0.6309, 0.5646], ["Sc", 0.499, 0.1429, 0.7065], ["Ca", 0.0004, 0.7398, 0.4578], ["O", 0.1995, 0.2915, 0.2778], ["Sc", 0.8347, 0.6932, 0.9323], ["O", 0.8636, 0.0651, 0.0291], ["O", 0.4588, 0.9321, 0.4733], ["O", 0.7534, 0.5613, 0.5412], ["O", 0.9233, 0.8457, 0.1497], ["O", 0.6244, 0.932, 0.2759], ["O", 0.301, 0.5621, 0.2746], ["O", 0.8054, 0.5611, 0.2444], ["O", 0.2156, 0.6618, 0.4893], ["O", 0.1913, 0.8375, 0.8327], ["O", 0.0024, 0.7182, 0.6596], ["O", 0.9565, 0.9561, 0.4873], ["O", 0.4749, 0.4815, 0.5796], ["O", 0.1474, 0.0033, 0.6834], ["O", 0.4617, 0.1827, 0.8746], ["O", 0.8436, 0.0669, 0.3122], ["Sc", 0.2601, 0.0017, 0.8331], ["O", 0.1525, 0.8879, 0.359], ["Sc", 0.0101, 0.9661, 0.0374], ["Sc", 0.4245, 0.61, 0.8126], ["Sc", 0.0276, 0.8754, 0.7598], ["O", 0.4119, 0.3519, 0.3806], ["O", 0.1892, 0.6405, 0.0332], ["Sc", 0.3532, 0.3197, 0.9453], ["Sc", 0.3292, 0.5467, 0.1001], ["O", 0.2261, 0.4142, 0.046], ["O", 0.3891, 0.2148, 0.577], ["O", 0.4579, 0.6594, 0.4422], ["O", 0.368, 0.9436, 0.9758], ["O", 0.114, 0.0604, 0.9328], ["O", 0.0734, 0.0564, 0.2006], ["O", 0.2128, 0.3006, 0.8337], ["Ca", 0.7514, 0.9435, 0.4592], ["Sc", 0.3782, 0.2793, 0.2088], ["O", 0.9669, 0.3219, 0.0011], ["O", 0.5187, 0.7189, 0.7093], ["Sc", 0.8317, 0.4711, 0.3976], ["O", 0.4123, 0.6763, 0.9798], ["Ca", 0.0253, 0.2023, 0.841], ["O", 0.9496, 0.5983, 0.022], ["Sc", 0.0538, 0.7162, 0.1207], ["Ca", 0.7587, 0.9962, 0.8607], ["Sc", 0.3567, 0.5196, 0.4478], ["Ca", 0.6168, 0.4775, 0.198], ["O", 0.4476, 0.406, 0.1097], ["O", 0.2602, 0.5712, 0.7557], ["O", 0.9308, 0.8412, 0.9008], ["O", 0.7179, 0.7469, 0.0407], ["Ca", 0.2828, 0.9991, 0.5324], ["Sc", 0.8811, 0.5782, 0.663], ["O", 0.6073, 0.2877, 0.6679], ["Sc", 0.0173, 0.0755, 0.5997], ["Sc", 0.143, 0.5886, 0.6286], ["O", 0.6352, 0.7949, 0.5137]]}, "run_times": ["r²SCAN and HSE06 on the channel's crystal in our DFT code (8 atoms): 8 s on 16 vCPUs (Intel Xeon).", "melt and quench of the insulator on the channel with PET-MAD, 10 runs (281 atoms): 649 to 3,002 s each on 16 vCPUs (AMD EPYC, Intel Xeon).", "r²SCAN relaxation of the stack in our DFT code, 10 runs (377 atoms): 281 to 489 s each on 16 vCPUs (Intel Xeon).", "melt, quench and vibrations of the glass with PET-MAD, on its energy's gradient, 6 runs (108 atoms): 5,181 to 5,277 s each on 4 vCPUs (AMD EPYC).", "r²SCAN relaxation of the glass in our DFT code, 6 runs (108 atoms): 144 to 1,000 s each on 16 vCPUs (AMD EPYC, Intel Xeon).", "levels of the glass in our DFT code, once with HSE06 and twice with dielectric-dependent PBE0, 6 runs (108 atoms): 288 to 733 s each on 16 vCPUs (AMD EPYC, Intel Xeon)."]}